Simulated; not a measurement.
{"formula": "Ag6CuCl12", "space_group": "P-1", "property": "relaxed structure and formation energy", "method": {"name": "r²SCAN+U+rVV10 (U = 3 eV on Cu)", "program": "dft", "known_error": "On oxides, oxysalts and halides of mono- and divalent Cu in our tests, each left out of the fit of its elements' energies, it missed measured formation enthalpies by 0.02 eV per atom on average. Its competing phases and elements may have used any of our builds. Put on one zero, their energies agreed within 0.13 meV per atom in nine of ten, but about one magnetic run in fifty ended in another state."}, "notes": ["The hull is built from a list of measured and predicted phases of these elements, in the same method. Most of those were relaxed by a learned potential and then loosely by DFT, which in a few left the potential's cell as it was.", "The energies of the metals with a U, and of O₂, F₂ and Cl₂, each have a shift that is fitted to measured formation enthalpies.", "A label such as Ag1 counts that element's sites, in the structure's order.", "The formation energy is relative to fcc Ag, Cu's fitted energy and Cl₂'s fitted energy.", "In our tests on five chlorides and bromides, the gap in r²SCAN with a U was up to 1.5 eV too narrow.", "r²SCAN+U+rVV10 can choose the wrong magnetic order, or give one to a crystal that really has none.", "Where Cu is beyond divalent, the gap and the moments can be false: r²SCAN with a U gave both to LaCuO₃, whose films are paramagnetic metals (Wang et al., arXiv:2504.07369, 2025)."], "caution": "Some of these results are doubtful; see the notes after them.", "structure": {"cell": {"a": 6.959, "b": 7.733, "c": 9.301, "alpha": 66.38, "beta": 75.03, "gamma": 79.25}, "sites": [["Ag", "2i", 0.136, 0.7695, 0.6403], ["Ag", "2i", 0.281, 0.4169, 0.4564], ["Ag", "2i", 0.4031, 0.2552, -0.1179], ["Cu", "1a", 0, 0, 0], ["Cl", "2i", 0.0833, 0.1888, 0.1156], ["Cl", "2i", 0.0615, 0.4318, 0.7088], ["Cl", "2i", 0.2123, 0.0965, 0.5259], ["Cl", "2i", 0.325, 0.9337, 0.9166], ["Cl", "2i", 0.3511, 0.7497, 0.3858], ["Cl", "2i", 0.5093, 0.4141, 0.2098]], "relaxed_in": "r²SCAN+U+rVV10 (U = 3 eV on Cu)", "before_relaxation": {"source": "a calculated one from the Alexandria database", "space_group": "P-1", "cell": {"a": 7.837, "b": 7.853, "c": 9.259, "alpha": 71.07, "beta": 81.68, "gamma": 79.54}, "sites": [["Ag", "2i", 0.1662, 0.7781, 0.6227], ["Ag", "2i", 0.2791, 0.4095, 0.4545], ["Ag", "2i", 0.3704, 0.1442, 0.1215], ["Cu", "1a", 0, 0, 0], ["Cl", "2i", 0.0137, 0.1842, 0.1419], ["Cl", "2i", 0.1128, 0.4538, 0.6893], ["Cl", "2i", 0.2075, 0.0996, 0.5295], ["Cl", "2i", 0.2973, 0.9603, 0.9678], ["Cl", "2i", 0.346, 0.7289, 0.3919], ["Cl", "2i", 0.4481, 0.3694, 0.2225]]}}, "values": {"formation_energy_eV_per_atom": -0.554, "energy_above_hull_meV_per_atom": 30, "band_gap_eV": 0.08, "gap_is_direct": false, "least_direct_gap_eV": 0.3, "density_g_per_cm3": 4.28, "volume_Å3_per_atom": 23.22, "magnetic_order": "ferromagnetic", "kind_of_order_is_decided_in_this_method": false, "net_moment_μB_per_formula_unit": 1.0, "dimensions_of_bonding": 3, "is_polar": false, "nearest_neighbours_Å": {"Cu–Cl": 2.23, "Ag–Cl": 2.4}, "neighbours": {"Ag1 and Ag2": "6 Cl (4 at 2.40 to 2.55 and 2 at 2.97 to 3.09 Å) [AgCl₆ octahedron, uneven bonds, angles 85 to 100°]", "Ag3": "6 Cl at 2.49 to 3.02 Å [AgCl₆ octahedron, uneven bonds, angles 77 to 112°]", "Cu": "4 Cl (2 at 2.23 and 2 at 2.35 Å) [CuCl₄ square]", "Cl1 and Cl4": "1 Cu at 2.23 to 2.35 Å and 2 Ag at 2.49 to 2.80 Å", "Cl2": "4 Ag (2 at 2.48 to 2.55 and 2 at 2.97 to 3.02 Å, the nearest two 92° apart)", "Cl3": "3 Ag (1 at 2.40, 1 at 2.42 and 1 at 3.01 Å, the nearest two 171° apart)", "Cl5": "4 Ag (2 at 2.50, 1 at 2.64 and 1 at 3.09 Å)", "Cl6": "3 Ag (1 at 2.43, 1 at 2.49 and 1 at 2.99 Å, the nearest two 95° apart)"}, "shortest_distances_of_other_pairs_Å": {"Ag–Cu": 3.42, "Ag–Ag": 3.63}, "lowest_mixture_of_other_formulas": [{"formula": "Ag3Cl5", "space_group": "C2/m", "share_of_atoms": 0.842, "formation_energy_eV_per_atom": -0.551, "structure_is_by_analogy": true}, {"formula": "CuCl2", "space_group": "C2/m", "share_of_atoms": 0.158, "formation_energy_eV_per_atom": -0.754, "structure_is_from": "the Materials Project"}], "energy_above_that_mixture_meV_per_atom": 30}, "notes_on_the_results": {"notes": ["DFT reaches this structure both by itself and after a learned potential has taken the relaxation's first steps. No distortion of lower symmetry was looked for, except any that an order of spins or orbitals brings, so the crystal may be unstable against one.", "Another state ties with parallel spins, which are shown by convention.", "The lowest orders that were compared lie within 1 meV per magnetic atom of each other, so in this method the crystal would order only below about 10 K, if at all, unless other pairs of spins couple more strongly.", "The crystal's relaxation moved far from the starting structure.", "Through its 6 Cl, Ag1 shares edges with 5 Ag, and corners with 3 Ag (Ag–Cl–Ag 152 to 176°) and 1 Cu. Through its 6 Cl, Ag2 shares edges with 7 Ag, and corners with 2 Ag (Ag–Cl–Ag 171 to 177°). Through its 6 Cl, Ag3 shares edges with 4 Ag and 1 Cu, and corners with 3 Ag (Ag–Cl–Ag 152 to 177°) and 1 Cu. Through its 4 Cl, Cu shares edges with 2 Ag, and corners with 4 Ag.", "The magnetic order is undecided, since the lowest states are too close to rank with confidence.", "Occupations of the d shells' natural orbitals, out of 1 for each spin, with U = 3 eV on Cu: Cu, majority 1.00 × 3, 0.99 × 2 and minority 1.00 × 3, 0.99, 0.50.", "The electrons with a U may settle in several states, and this is the lowest that a search found in this cell.", "The band gap runs from the top of the valence bands at a point near k = (−0.31, 0.5, 0.16) in the minority spin to the bottom of the conduction bands at a point near k = (−0.23, 0.06, 0.28) in the other. The least direct gap within one spin lies at a point near k = (0.3, 0.4, −0.14). Here k is in the reciprocal axes of the conventional cell."]}, "run_times": {"relaxation_and_ground_state": ["The learned potential PET-MAD, first guess at the structure, which DFT may not use (19 atoms): 14 s on 4 vCPUs (AMD EPYC).", "r²SCAN+U+rVV10 single point, 31 runs: from 8 s (19 atoms, 12 k-points, spin-polarised, light settings) to 1.7 min (38 atoms, 40 k-points, spin-polarised, light settings) on 16 vCPUs (Intel Xeon), summing to 21 min.", "r²SCAN+U+rVV10 search for the lowest filling of the orbitals, 3 runs (19 atoms, 8 k-points, spin-polarised, light settings): 61 s to 28 min each on 4 vCPUs (Intel Xeon), summing to 32 min.", "r²SCAN+U+rVV10 relaxation, 4 runs (19 atoms, spin-polarised): from 21 s (24 k-points, 2 steps) to 5.6 min (90 k-points, 15 steps) on 16 vCPUs (Intel Xeon), summing to 8.5 min.", "r²SCAN+U+rVV10 single point with band energies, 3 runs (19 atoms, 96 k-points, spin-polarised): from 62 s (bands at 15 k-points) to 2.2 min (bands at 138 k-points) on 16 vCPUs (Intel Xeon), summing to 5.0 min.", "Together these used 11 vCPU-hours."]}}